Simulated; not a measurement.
{"formula": "RbKMnCl4", "space_group": "P2_1/m", "property": "refractive index and optical absorption", "method": {"name": "r²SCAN+U+rVV10 by independent particles, moved to HSE06's gap, without excitons, local fields, phonons or spin–orbit coupling", "program": "dft", "known_error": "We have no test on magnets, and in our tests on 54 other crystals with direct gaps over 1.2 eV, it missed the refractive index measured below the gap by 3% on average."}, "notes": ["In a magnet one shift for all transitions is crude, and those within an ion's own shell, which colour many such crystals, are missing.", "The onsets share the error of HSE06's gap. We have no test on such salts of divalent manganese, and in our tests on ten ionic halides without moments, to which it gave 4 to 6 eV, HSE06 was 1.1 to 2.6 eV narrower than the measured band gap.", "The remaining notes are on the crystal's structure and ground state.", "In our tests on five chlorides and bromides, the gap in r²SCAN with a U was up to 1.5 eV too narrow.", "r²SCAN+U+rVV10 can choose the wrong magnetic order, or give one to a crystal that really has none."], "caution": "The crystal's structure or ground state is in some doubt; see the notes after the results.", "values": {"refractive_index_at_long_wavelengths": 1.61, "electronic_permittivity": 2.6, "refractive_index_at_589_nm": 1.63, "refractive_index_at_589_nm_by_polarisation": {"along b": 1.62, "nearly perpendicular to the bc plane": 1.64, "at 6° from c": 1.64}, "birefringence_at_long_wavelengths": 0.015, "birefringence_at_589_nm": 0.016, "abbe_number": 44, "onset_of_direct_absorption_at_1_per_μm_eV": 5.66, "onset_above_band_gap_eV": 0.35, "onset_of_direct_absorption_at_10_per_μm_eV": 6.61, "direct_absorption_at_589_nm_per_μm": 0, "efficiency_of_an_ideal_solar_cell_0.5_μm_thick_by_direct_absorption_percent": 0.0}, "structure": {"cell": {"a": 7.124, "b": 7.011, "c": 8.88, "beta": 108.69}, "sites": [["Rb", "2e", 0.2298, 0.25, 0.4343], ["K", "2e", 0.2824, 0.25, 0.9462], ["Mn", "2e", 0.7277, 0.25, 0.8067], ["Cl", "2e", 0.9197, 0.25, 0.0769], ["Cl", "2e", 0.9171, 0.25, 0.6333], ["Cl", "4f", 0.5005, 0.495, 0.2486]], "relaxed_in": "r²SCAN+U+rVV10 (U = 1.7 eV on Mn)", "starting_structure": "a calculated one from the Alexandria database"}, "ground_state": {"method": "r²SCAN+U+rVV10", "program": "dft", "energy_above_hull_meV_per_atom": 47, "magnetic_order": "antiferromagnetic", "kind_of_order_is_decided_in_this_method": false}, "notes_on_the_results": {"notes": ["Every transition is moved up by 0.76 eV, which makes the least direct gap 5.31 eV, as in HSE06. That is also its band gap.", "The transition across r²SCAN+U+rVV10's least direct gap, at Γ, is weak: its Kane energy 2|p|²/m is 0.49 eV, as a mean over polarisations. The first transition at that point whose mean Kane energy is 1 eV or more lies 0.42 eV higher.", "Direct absorption that is under 1 per μm, but can still matter in a thick piece, begins at the least direct gap of 5.31 eV.", "Some polarisation reaches 1 per μm at 5.37 eV, and at 5.77 eV all of them do, a spread of 0.39 eV. The first polarisation lies along b and the last at 14° from a, 90° apart. In between, the strongest absorption falls back to 1.5 per μm, at 5.57 eV.", "Up to 12 eV, the mean ε₂, smoothed by 0.1 eV, has 5 peaks, of which the lowest in energy and the most prominent are 2.6 at 7.1 eV, 1.6 at 8.3 eV, 3.3 at 9.9 eV and 3.3 at 11.4 eV.", "The remaining notes are on the crystal's structure and ground state.", "The magnetic order is undecided, since the lowest states are too close to rank with confidence.", "The gap depends on the order: in r²SCAN+U+rVV10 and on the same k-points, another state, with a net moment of 5.0 μB per formula unit, has a gap that is 0.16 eV narrower."]}, "run_times": {"this_property": ["HSE06 single point with band energies (14 atoms, 18 k-points, bands at 6 k-points, spin-polarised): 60 s on 16 vCPUs (AMD EPYC).", "r²SCAN+U+rVV10 single point with independent-particle optics (14 atoms, 96 k-points, 145 bands, k·p interpolation between the k-points, spin-polarised): 3.3 min on 16 vCPUs (Intel Xeon).", "r²SCAN+U+rVV10 single point with independent-particle optics (14 atoms, 96 k-points, 1 k-point for the optics, 51 empty bands, spin-polarised): 81 s on 16 vCPUs (Intel Xeon).", "Together these used 90 vCPU-minutes."]}}